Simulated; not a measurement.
{"formula": "La2Ti2O7", "space_group": "P2_1", "property": "point defect", "of": {"defect": "O vacancy", "site": ["O", "2a", 0.4033, 0.7633, 0.0611]}, "method": {"name": "DD-RSH-CAM supercell at one k-point, with the atoms relaxed from where r²SCAN left them after a search in PBEsol, and corrected for its size, with r²SCAN's changes of energy in a larger supercell of 176 atoms", "program": "VASP 6.6.1, with our DFT code for the band gap and the permittivities, and pydefect 0.10.1 for the correction", "known_error": "Seven anion vacancies' levels were 0.2 eV from measured ones on average; those tests had no larger supercell and no relaxation in the hybrid."}, "notes": ["An element's sites are numbered in the order in which the structure lists them.", "The remaining notes are on the crystal's structure and ground state.", "In a wide-gap oxide of Ti, V, Nb, Ta, Mo or W, the gap in r²SCAN is typically 0 to 15% below the measured edge of absorption, by our tests."], "caution": "Some of these results are doubtful; see the notes after them.", "structure": {"cell": {"a": 7.784, "b": 5.564, "c": 13.078, "beta": 98.57}, "sites": [["La", "2a", 0.1474, 0, 0.0819], ["La", "2a", 0.2267, 0.5906, 0.4026], ["La", "2a", 0.2792, 0.0963, 0.6148], ["La", "2a", 0.3505, 0.5429, 0.8894], ["Ti", "2a", 0.0318, 0.5845, 0.6193], ["Ti", "2a", 0.0775, 0.0533, 0.8225], ["Ti", "2a", 0.4168, 0.5491, 0.1741], ["Ti", "2a", 0.4726, 0.0858, 0.379], ["O", "2a", 0.0334, 0.3308, 0.5178], ["O", "2a", 0.0297, 0.8959, 0.686], ["O", "2a", 0.0864, 0.7929, 0.9076], ["O", "2a", 0.1033, 0.3861, 0.7266], ["O", "2a", 0.1216, 0.2734, 0.9303], ["O", "2a", 0.1741, 0.6319, 0.1952], ["O", "2a", 0.2233, 0.0508, 0.3924], ["O", "2a", 0.2733, 0.6612, 0.5932], ["O", "2a", 0.3274, 0.0217, 0.8084], ["O", "2a", 0.3834, 0.2782, 0.1028], ["O", "2a", 0.4033, 0.7633, 0.0611], ["O", "2a", 0.4381, 0.4001, 0.3154], ["O", "2a", 0.476, 0.3302, 0.5197], ["O", "2a", 0.4897, 0.8919, 0.2704]], "relaxed_in": "r²SCAN", "starting_structure": "a measured one from the Crystallography Open Database"}, "values": {"host_band_gap_eV": 5.74, "stable_charges": [2, 1, 0], "further_charges_may_be_stable": true, "transition_levels": [{"charges": "+2/+1", "above_valence_band_eV": 4.3, "below_conduction_band_eV": 1.44}, {"charges": "+1/0", "above_valence_band_eV": 5.02, "below_conduction_band_eV": 0.72}], "capture_of_a_carrier": {"charge_before": 1, "captures": "hole", "zero_phonon_line_eV": 4.3, "relaxation_energy_eV": 1.29, "mean_phonon_energy_meV": 73, "huang_rhys_factor": 17.6, "classical_barrier_to_nonradiative_capture_eV": 1.76, "emission_peak_if_radiative_eV": 3.01, "emission_width_at_300_K_eV": 0.77}}, "ground_state": {"method": "r²SCAN", "program": "our DFT code", "energy_above_hull_meV_per_atom": 0, "magnetic_order": "none"}, "notes_on_the_results": {"notes": ["Charges from +2 to 0 were calculated, in a supercell of 88 atoms whose images lie 9.6 Å apart. There, at one mean-value k-point, away from Γ, VASP relaxed 16 defect structures with PBEsol, and then, with r²SCAN, the best at each charge that the defect held. A relaxation stops, often at its first step in the second functional, once it is predicted to gain under 4 meV more in the first or 8 meV in the second, and that gain is counted. One that runs out of steps may have up to 50 meV left. The size correction (after Kumagai and Oba) uses a static permittivity of 39 to 93 by axis. Each of three sites of O had its own search through the charges. The numbers here are for the site O11, on which the defect costs least in r²SCAN, to within 0.1 eV, in mid-gap. Of the 14 sites that O has, only three were calculated.", "VASP then relaxed the perfect cell and three of the defect's structures in DD-RSH-CAM, on the same lattice. The perfect cell's atoms moved by up to 0.05 Å, which gained 0.23 eV, and the defect's structures were given the same moves beforehand. The valence-band top is the perfect cell's highest level, moved by r²SCAN's step from its k-point to the true top. The gap of 5.74 eV is DD-RSH-CAM's by our DFT code on r²SCAN's structure, plus the 0.13 eV by which relaxing widened it at the cell's k-point. DD-RSH-CAM's share of exact exchange falls from 100% at short range to 19% at long range, which is the inverse of the crystal's electronic permittivity, and is half way between at 0.3 Å. Where a band edge is made of d levels whose shell isn't full, DD-RSH-CAM's gap can be far too wide: by 1 to 3 eV in the monoxides from MnO to NiO (Liu et al., 2020, J. Phys.: Condens. Matter 32, 015502). In our tests it is 0.7 eV too wide in TiO₂, whose shell is empty, and in LiCoO₂, whose cobalt has no moment, it is 6.5 eV where HSE06 gives 4.2.", "With r²SCAN, VASP also relaxed the states that are stable or nearly so in a larger supercell, of 176 atoms whose images lie 13.6 Å apart, and corrected them likewise. That changed their energies by +0.04 eV at +2, +0.03 eV at +1 and −0.01 eV at 0. DD-RSH-CAM wasn't run in that cell, and its energies at those charges are given the same changes.", "As the Fermi level rises through the gap, the defect's charge goes from +2 to +1, then 0. (+2/+1) lies 4.30 eV above the valence-band top and 1.44 eV below the conduction-band bottom. (+1/0) lies 5.02 eV above the valence-band top and 0.72 eV below the conduction-band bottom. No negative state was found to be stable in the gap.", "Counting from the valence-band top, the study from r²SCAN's energies, in HSE06's gap of 4.5 eV, has (+2/+1) at 3.83 eV; (+1/0) at 4.02 eV. That puts (+2/+1) 0.65 eV and (+1/0) 0.46 eV below HSE06's conduction-band bottom. That study's energy at a charge of +1 isn't plain r²SCAN's, whose self-interaction tends to spread a carrier. The trapped electron's energy is taken from its orbital, as calculated in the same structure without that carrier.", "At a charge of +2, its nearest Ti (at first 1.88 Å away) moves about 0.2 Å outwards. At a charge of +1, with one unpaired electron and 77% of the atoms' spin on one Ti, its nearest Ti (at first 1.88 Å away) moves about 0.1 Å outwards. At a charge of 0, its nearest Ti (at first 1.88 Å away) moves by under 0.05 Å on average.", "The defect's own relaxation in DD-RSH-CAM gained 0.09 eV at +2, 0.06 eV at +1 and 0.13 eV at 0. With self-interaction taken out, the study in r²SCAN traps an electron 0.65 eV from the conduction-band bottom, at a charge of +1. Methods can differ by half an eV or more on such a carrier, even on one structure.", "At a charge of +1 the defect can capture a hole from the valence-band top, which frees 4.30 eV. The atoms then move, by 3.8 amu^½ Å in mass-weighted distance, and give 1.29 eV to phonons, so the emission peaks at 3.01 eV. Of that relaxation, 0.35 eV is the correction for the cell's size, mostly for the ions' polarisation beyond it. The motion and its forces are only those within the cell. By the forces that set off that motion, the phonons' mean energy is 73 meV, and so the Huang–Rhys factor is 18. That makes the band 0.72 eV wide at half its height in the cold, and 0.77 eV at 300 K. The two states' parabolas cross 1.8 eV up, which is the classical barrier to capture without light. Any error in DD-RSH-CAM's gap passes into these energies. Stiff modes rule the phonons' mean energy, so the Huang–Rhys factor is a lower bound. This hybrid's light wasn't checked against measurement.", "No run was made at a negative charge, since the search stops where PBEsol shows no level of the defect's own for more electrons, so such a state isn't ruled out.", "The levels on the other sites are only for information, and are from r²SCAN's energies in the first supercell, counted from HSE06's valence-band top. On O8 it costs 0.26 eV more in mid-gap, and has (+2/+1) at 3.41 eV; (+1/0) at 3.79 eV. On O7 it costs 0.47 eV more in mid-gap, and has (+2/+1) at 3.52 eV; (+1/0) at 3.70 eV. Another site is within 0.1 eV of the cheapest somewhere in the gap, and its deepest level may differ from the reported site's by over 0.25 eV, so the real crystal may have both sites' levels."]}, "run_times": {"this_property": ["Our DFT code, r²SCAN DFPT permittivity and Born charges with their ground state (44 atoms, 18 k-points, further k-points of its own for the field's response): 51 s on 16 vCPUs (AMD EPYC).", "Our DFT code, RPA@r²SCAN dielectric matrix at one q-point with its ground state (44 atoms, 2 k-points, 2,336 empty bands, 100 eV screening cutoff): 2.1 min on 16 vCPUs (Intel Xeon).", "Our DFT code, DD-RSH-CAM single point (44 atoms, 12 k-points): 3.9 min on 16 vCPUs (AMD EPYC).", "Our DFT code, DD-RSH-CAM's screened stand-in single point with band energies (44 atoms, 12 k-points, bands at 7 k-points): 8.2 min on 16 vCPUs (AMD EPYC).", "Our DFT code, r²SCAN single point (44 atoms, 18 k-points): 28 s on 4 vCPUs (Intel Xeon 6975P-C).", "Our DFT code, HSE06 single point with band energies (44 atoms, 12 k-points, bands at 7 k-points): 14 min on 16 vCPUs (AMD EPYC).", "Our DFT code, r²SCAN single point with band energies (44 atoms, 36 k-points, bands at 4 k-points): 53 s on 4 vCPUs (AMD EPYC 9R45).", "Our DFT code, r²SCAN DFPT Γ-point phonons, permittivity and Born charges with their ground state (44 atoms, 18 k-points, further k-points of its own for the field's response): 3.8 min on 16 vCPUs (AMD EPYC).", "Our DFT code, r²SCAN DFPT Γ-point phonons with their ground state (44 atoms, 72 k-points): 27 min on 16 vCPUs (AMD EPYC).", "pydefect, finite-size charge corrections, 25 runs: 2 to 7 s each on 4 vCPUs, summing to 72 s.", "Its runs, timed or not, include those on the perfect crystal, and the semilocal search for the defect's structures."]}}